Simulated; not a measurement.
{"formula": "Mg3Cu8In", "space_group": "R3m", "property": "Bader charges", "method": {"name": "r²SCAN, with Bader's analysis of the density", "program": "our DFT code", "known_error": "In our tests on over 100 crystals, our DFT code's and VASP's mean charges of an element differed by 0.01 e in the median, and by about 0.3 e at most, in perchlorates, where our DFT code's match a calculation with all the electrons."}, "notes": ["Sites are numbered by element in the order of the structure's list, and are given only where an element's atoms differ by 0.05 e or more.", "A Bader charge is not an oxidation state: in a salt it's usually smaller, and in an alloy it also counts how the atoms share the space.", "Our own script averages the atoms' charges, and gives any maximum of the density on a bond between two like atoms of a non-metal or metalloid to those atoms.", "Electrons between the atoms, as in an electride, count as an atom's unless the density has a maximum there."], "structure": {"cell": {"a": 4.925, "c": 24.212}, "sites": [["Mg", "3a", 0, 0, 0], ["Mg", "3a", 0, 0, 0.1248], ["Mg", "3a", 0, 0, 0.4993], ["Cu", "3a", 0, 0, 0.3123], ["Cu", "3a", 0, 0, 0.812], ["Cu", "9b", 0.1662, 0.8338, 0.3961], ["Cu", "9b", 0.1668, 0.8332, 0.8947], ["In", "3a", 0, 0, 0.6244]], "relaxed_in": "r²SCAN", "starting_structure": "a calculated one from the Alexandria database"}, "values": {"mean_charges_e": {"Mg": 1.57, "Cu": -0.6, "In": 0.05}, "charges_of_unlike_sites_e": {"Cu1": -0.42, "Cu2": -0.74, "Cu3": -0.66, "Cu4": -0.54}, "mean_basin_volumes_Å3": {"Mg": 6.1, "Cu": 16.4, "In": 20.4}}, "ground_state": {"method": "r²SCAN", "program": "our DFT code", "energy_above_hull_meV_per_atom": 1, "magnetic_order": "none"}, "run_times": {"this_property": ["Our DFT code, r²SCAN single point with Bader charges (12 atoms, 500 k-points): 51 s on 4 vCPUs (AMD EPYC)."]}}